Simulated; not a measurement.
{"formula": "InAl3As4", "space_group": "P-43m", "property": "a dopant's or impurity's charge states, levels and formation energy", "of": {"defect": "interstitial Ru"}, "series": ["Guests between the atoms in InAl3As4 (P-43m)", "Ru between the atoms in different crystals"], "results": {"r²SCAN": {"method": {"name": "r²SCAN supercell at one k-point, searched from several starting structures in PBEsol, corrected for its size, and set against HSE06's band edges, with the energies of the states that are stable or nearly so from a larger supercell of 96 atoms", "program": "VASP 6.6.1 for the supercells and the alignment of the band edges, and our DFT code for the host's permittivities, gap in HSE06 and competing phases, with our own scripts for the search, the relaxations and the size correction", "known_error": "As it's run here, against 10 measured levels of interstitials (all in Si or Ge), this method was 0.08 eV off on average, or 7% of the gap (18% at worst), where guessing mid-gap is 27% off. Any that it didn't find in the gap (2) count as at its edge. That passed our mark. As it's run here, against 33 measured levels of 4d and 5d metals on a site (21 in Si or Ge), this method was 0.18 eV off on average, or 14% of the gap (35% at worst), and mostly too high, where guessing mid-gap is 26% off. Any that it didn't find in the gap (5) count as at its edge. That passed our mark. The tests of the method as it's run here weren't blind: the calculation, and our rules for which values count, were refined after results on those cases had been seen, though nothing was fitted to them. Formation energies were checked only for 8 interstitial 3d metals in Si, and were 0.43 eV (16%) from measured ones on average, and mostly too low.", "formation_energies": "They are VASP's, all lowered by 0.07 eV, which is our DFT code's difference from it on single points at a charge of 0, each with its own elements. That is because VASP's PAW files here are lighter."}, "values": {"host_band_gap_in_HSE06_eV": 2.15, "stable_charges": [2, 1, 0, -2], "transition_levels": [{"charges": "+2/+1", "above_valence_band_eV": 0.52, "below_conduction_band_eV": 1.63}, {"charges": "+1/0", "above_valence_band_eV": 0.89, "below_conduction_band_eV": 1.26}, {"charges": "0/-2", "above_valence_band_eV": 1.97, "below_conduction_band_eV": 0.18}], "formation_energy_with_fermi_level_at_valence_band_top_eV": {"+3": 2.33, "+2": 1.62, "+1": 2.14, "0": 3.03, "-1": 5.2, "-2": 6.97}, "formation_energy_with_fermi_level_in_mid_gap_eV": 3.03, "growth_for_these_energies": {"favours_the_defect": "most", "chemical_potentials_from_elements_at_0_K_eV": {"Ru": -0.6}, "in_equilibrium_with": ["the phases into which the crystal would decompose, in its place", "solid RuAs₂ from the Materials Project", "solid AlAs from the Materials Project", "solid Ru₂Al₃ from the Materials Project"]}, "unpaired_electrons": {"+2": 0, "+1": 1, "0": 2, "-2": 0}, "capture_of_a_carrier": {"charge_before": 1, "captures": "electron", "zero_phonon_line_eV": 1.26, "relaxation_energy_eV": 0.2, "mean_phonon_energy_meV": 28, "huang_rhys_factor": 7.4, "classical_barrier_to_nonradiative_capture_eV": 1.36, "emission_peak_if_radiative_eV": 1.05, "emission_width_at_300_K_eV": 0.25}}, "bader_charges": {"method": "Bader's partition of r²SCAN's density in our DFT code, on VASP's structures and spins, in units of e. They are usually much smaller than formal charges.", "by_the_cell's_charge": {"+2": {"guest": -0.25, "nearest_neighbours": [{"element": "In", "count": 1, "mean_charge": 0.85, "in_the_perfect_crystal": 0.83}, {"element": "Al", "count": 3, "mean_charge": 2.14, "in_the_perfect_crystal": 2.09}, {"element": "As", "count": 6, "mean_charge": -1.59, "in_the_perfect_crystal": -1.78}]}, "+1": {"guest": -0.42, "nearest_neighbours": [{"element": "In", "count": 1, "mean_charge": 0.82, "in_the_perfect_crystal": 0.83}, {"element": "Al", "count": 3, "mean_charge": 2.13, "in_the_perfect_crystal": 2.09}, {"element": "As", "count": 5, "mean_charge": -1.63, "in_the_perfect_crystal": -1.78}]}, "0": {"guest": -0.58, "nearest_neighbours": [{"element": "In", "count": 1, "mean_charge": 0.79, "in_the_perfect_crystal": 0.83}, {"element": "Al", "count": 3, "mean_charge": 2.12, "in_the_perfect_crystal": 2.09}, {"element": "As", "count": 6, "mean_charge": -1.69, "in_the_perfect_crystal": -1.78}]}, "−2": {"guest": -1.52, "nearest_neighbours": [{"element": "In", "count": 1, "mean_charge": 0.71, "in_the_perfect_crystal": 0.83}, {"element": "Al", "count": 3, "mean_charge": 2.08, "in_the_perfect_crystal": 2.09}, {"element": "As", "count": 3, "mean_charge": -1.7, "in_the_perfect_crystal": -1.78}]}}}, "second_code": {"method": "Our DFT code repeated the stable states in r²SCAN as single points on VASP's structures and spins, with its own PAW files and its own energies of the elements. It then searched each for a lower electronic state, with the spin free and the atoms held. The structures, the band edges, any change in a larger supercell and any hydrogen-like estimate are taken from the first calculation, so those aren't checked.", "levels_above_valence_band": {"(+2/+1)": {"VASP_eV": 0.52, "dft_eV": 0.48, "difference_as_percent_of_the_gap": -1.5}, "(+1/0)": {"VASP_eV": 0.89, "dft_eV": 0.86, "difference_as_percent_of_the_gap": -1.3}, "(0/−2)": {"VASP_eV": 1.97, "dft_eV": 1.99, "difference_as_percent_of_the_gap": 0.9}}, "formation_energy_from_the_elements_in_mid_gap": {"VASP_eV": 2.5, "dft_eV": 2.43, "difference_as_percent": -2.8}, "search_by_charge": {"+2": "It found no state more than 0.05 eV lower.", "+1": "It found no state more than 0.05 eV lower.", "0": "It found no state more than 0.05 eV lower.", "−2": "It found no state more than 0.05 eV lower."}}, "g0w0": {"method": "Our DFT code ran G₀W₀ from r²SCAN, without spin–orbit coupling, on the host's own cell, with a k-mesh of 3×3×3, and on the defect's closed shells, with the supercell's 48 sites and one k-point. A closed shell's quasiparticle gives the level with the atoms held, and our own code corrects that for the cell's size, taking its charge as a point. VASP's energy of the relaxation that follows is added where an electron leaves, and subtracted where one arrives. A level that takes several electrons at once is the mean of its steps. These levels weren't converged in the cell's size or checked against measurements, and a d or f level can depend strongly on the functional from which G₀W₀ starts.", "host's_gap_eV": 2.34, "levels": {"(+2/+1)": {"r²SCAN's_level_as_percent_of_HSE06's_gap": 24, "G₀W₀'s_level_above_its_valence_band_eV": 0.65, "as_percent_of_its_gap": 28, "steps": [{"from_charge": 2, "to_charge": 1, "G₀W₀'s_level_with_the_atoms_held_eV": 0.81, "r²SCAN's_relaxation_energy_eV": 0.19, "change_in_a_larger_supercell_eV": 0.03}]}}}}, "HSE06": {"method": {"name": "HSE06 supercell at one k-point, with the atoms relaxed from where r²SCAN left them after a search in PBEsol, and corrected for its size, with r²SCAN's changes of energy in a larger supercell of 96 atoms", "program": "Our DFT code, after the semilocal runs in VASP 6.6.1, with our own scripts for the search, the relaxations and the size correction", "known_error": "As it's run here, against 9 measured levels of interstitials (all in Si or Ge), this method was 0.13 eV off on average, or 12% of the gap (28% at worst), where guessing mid-gap is 26% off. Any that it didn't find in the gap (2) count as at its edge. That missed our pass mark, since it lacked over a fifth of the levels. It gave no value for 1 more. As it's run here, against 33 measured levels of 4d and 5d metals on a site (21 in Si or Ge), this method was 0.12 eV off on average, or 10% of the gap (32% at worst), and mostly too high, where guessing mid-gap is 26% off. Any that it didn't find in the gap (6) count as at its edge. That passed our mark. The tests of the method as it's run here weren't blind: the calculation, and our rules for which values count, were refined after results on those cases had been seen, though nothing was fitted to them."}, "values": {"host_band_gap_eV": 2.15, "stable_charges": [2, 1, 0, -2], "transition_levels": [{"charges": "+2/+1", "above_valence_band_eV": 0.41, "below_conduction_band_eV": 1.74}, {"charges": "+1/0", "above_valence_band_eV": 0.86, "below_conduction_band_eV": 1.29}, {"charges": "0/-2", "above_valence_band_eV": 2.02, "below_conduction_band_eV": 0.13}], "capture_of_a_carrier": {"charge_before": 1, "captures": "electron", "zero_phonon_line_eV": 1.29, "relaxation_energy_eV": 0.22, "mean_phonon_energy_meV": 26, "huang_rhys_factor": 8.3, "classical_barrier_to_nonradiative_capture_eV": 1.33, "emission_peak_if_radiative_eV": 1.08, "emission_width_at_300_K_eV": 0.26}}}, "DD-RSH-CAM": {"method": {"name": "DD-RSH-CAM supercell at one k-point, with the atoms relaxed from where r²SCAN left them after a search in PBEsol, and corrected for its size, with r²SCAN's changes of energy in a larger supercell of 96 atoms", "program": "Our DFT code, after the semilocal runs in VASP 6.6.1, with our own scripts for the search, the relaxations and the size correction", "known_error": "As it's run here, against 9 measured levels of interstitials (all in Si or Ge), this method was 0.23 eV off on average, or 20% of the gap (54% at worst), and mostly too high, where guessing mid-gap is 26% off. Any that it didn't find in the gap (2) count as at its edge. That missed our pass mark, since it lacked over a fifth of the levels. It gave no value for 1 more. As it's run here, against 31 measured levels of 4d and 5d metals on a site (21 in Si or Ge), this method was 0.17 eV off on average, or 13% of the gap (32% at worst), and mostly too high, where guessing mid-gap is 25% off. Any that it didn't find in the gap (6) count as at its edge. That passed our mark. It gave no value for 2 more. The tests of the method as it's run here weren't blind: the calculation, and our rules for which values count, were refined after results on those cases had been seen, though nothing was fitted to them."}, "values": {"host_band_gap_eV": 2.26, "stable_charges": [2, 1, 0], "transition_levels": [{"charges": "+2/+1", "above_valence_band_eV": 0.36, "below_conduction_band_eV": 1.9}, {"charges": "+1/0", "above_valence_band_eV": 0.79, "below_conduction_band_eV": 1.47}], "capture_of_a_carrier": {"charge_before": 1, "captures": "electron", "zero_phonon_line_eV": 1.47, "relaxation_energy_eV": 0.23, "mean_phonon_energy_meV": 27, "huang_rhys_factor": 8.6, "classical_barrier_to_nonradiative_capture_eV": 1.69, "emission_peak_if_radiative_eV": 1.24, "emission_width_at_300_K_eV": 0.27}}}}, "agreement": "The functionals r²SCAN, HSE06 and DD-RSH-CAM agree that this defect can turn positive (a donor level), but not on whether it can also turn negative (an acceptor level): in r²SCAN and HSE06 it is stable at a charge of +2, +1, 0 and −2; in DD-RSH-CAM at +2, +1 and 0. A level counts here however deep it is, and needn't dope the crystal. Of the levels that can be compared, (+2/+1) differs most: r²SCAN, HSE06 and DD-RSH-CAM put it 24%, 19% and 16% of the way up their gaps, and differ by 8% of the gap. These results aren't independent: the hybrids start from r²SCAN's structures and spins, or from each other's, and try no other charge, and r²SCAN takes HSE06's band edges.", "formation_energy_from_the_elements_in_mid_gap": {"about": "The guest comes from its element at 0 K, and any atom that it replaces returns to its own, so no compound limits their chemical potentials. The Fermi level is in the middle of HSE06's gap, and each method has its own lowest charge there. The elements have r²SCAN's structures and magnetic orders in each method, but for weak moments and moves worth under 0.05 eV, and any change that r²SCAN found in a larger supercell is added in each. Unless it's noted otherwise, the r²SCAN and rev-vdW-DF2 values are VASP's, shifted by our DFT code's difference from it on single points in r²SCAN. The HSE06 value comes from the same code and supercells as its levels, with no dispersion forces. The rev-vdW-DF2 value comes from single points in VASP on r²SCAN's structures and spins, at each charge within 0.5 eV of the lowest in r²SCAN. HSE06's and rev-vdW-DF2's formation energies haven't been checked against measurements. HSE06's value rests on elemental Ru, and a hybrid is poorly suited to a metal with partly filled d bands.", "r²SCAN": {"program": "VASP, shifted towards our DFT code", "charge": 0, "energy_eV": 2.43}, "HSE06": {"program": "our DFT code", "charge": 0, "energy_eV": 1.97, "by_charge_with_fermi_level_at_valence_band_top_eV": {"+2": 0.71, "+1": 1.11, "0": 1.97, "−2": 6.02}}, "rev-vdW-DF2": {"program": "VASP, shifted towards our DFT code", "charge": 0, "energy_eV": 2.73}, "agreement": {"on_the_sign": "they agree", "spread_eV": 0.76, "spread_as_percent_of_the_mean_size": 32}}, "explaining_quantities": {"about": "These are for the first supercell, and the charges that came out stable, except those whose energy is only an estimate. Each functional relaxes from the last one's structure, and stops once it's predicted to gain under 8 meV more (16 in r²SCAN, after its first step), so distances may be a few hundredths of an Å off its own minimum, or still the last one's. One k-point can split bonds that should be equal, by as much as 6% for a soft centre in a narrow gap, and so a splitting of that size doesn't show a real distortion. A guest's move off its site may be false too. Orbitals are Kohn–Sham ones at the supercell's one k-point, which misses the band edges, and count from that functional's own valence-band top with no correction for the cell's charge, so they aren't transition levels. The nearest atoms needn't all be bonded.", "host_band_edges_on_r²SCAN's_structure_with_the_mean_potentials_aligned": {"r²SCAN": {"valence_band_top_eV": 0.0, "conduction_band_bottom_eV": 1.87}, "HSE06": {"valence_band_top_eV": -0.21, "conduction_band_bottom_eV": 1.94}}, "host_static_permittivity_in_r²SCAN_principal_values": [11.2, 11.2, 11.2], "r²SCAN": {"moments_and_shares": "within VASP's atomic spheres", "by_charge": {"+2": {"nearest_atoms_Å": {"Al": [2.57, 2.61, 2.62], "As": [2.72, 2.73, 2.73, 2.93, 2.93, 2.93], "In": [2.8]}, "largest_move_of_a_host_atom_Å": 0.2, "the_cell's_moment_μB": 0, "highest_filled_orbital": {"eV": -0.41, "percent_on_the_guest": 40}, "lowest_empty_orbital": {"eV": 0.84, "percent_on_the_guest": 63}}, "+1": {"nearest_atoms_Å": {"Al": [2.55, 2.55, 2.57], "As": [2.73, 2.73, 2.83, 2.88, 2.93, 3.13], "In": [2.77]}, "largest_move_of_a_host_atom_Å": 0.18, "the_cell's_moment_μB": 1, "moment_on_the_guest_μB": 0.78, "highest_filled_orbital": {"eV": 0.47, "percent_on_the_guest": 59}, "lowest_empty_orbital": {"eV": 1.0, "percent_on_the_guest": 62}}, "0": {"nearest_atoms_Å": {"Al": [2.51, 2.52, 2.52], "In": [2.75], "As": [2.79, 2.79, 2.8, 3.01, 3.02, 3.05]}, "largest_move_of_a_host_atom_Å": 0.13, "the_cell's_moment_μB": 2, "moment_on_the_guest_μB": 1.5, "highest_filled_orbital": {"eV": 0.74, "percent_on_the_guest": 60}, "lowest_empty_orbital": {"eV": 2.09, "percent_on_the_guest": 68}}, "-2": {"nearest_atoms_Å": {"Al": [2.45, 2.48, 2.48], "As": [2.54, 2.57, 2.57], "In": [2.64]}, "largest_move_of_a_host_atom_Å": 1.55, "the_cell's_moment_μB": 0, "highest_filled_orbital": {"eV": 1.07, "percent_on_the_guest": 64}, "lowest_empty_orbital": {"eV": 2.28, "percent_on_the_guest": 30}}}}, "HSE06": {"moments_and_shares": "Hirshfeld's and Voronoi's, in our DFT code", "by_charge": {"+2": {"nearest_atoms_Å": {"Al": [2.59, 2.62, 2.63], "As": [2.72, 2.72, 2.73, 2.9, 2.9, 2.9], "In": [2.81]}, "largest_move_of_a_host_atom_Å": 0.22, "the_cell's_moment_μB": 0, "highest_filled_orbital": {"eV": -0.54, "percent_on_the_guest": 10}, "lowest_empty_orbital": {"eV": 1.33, "percent_on_the_guest": 44}}, "+1": {"nearest_atoms_Å": {"Al": [2.55, 2.56, 2.58], "As": [2.72, 2.73, 2.83, 2.86, 2.9, 3.11], "In": [2.78]}, "largest_move_of_a_host_atom_Å": 0.19, "the_cell's_moment_μB": 1, "moment_on_the_guest_μB": 0.76, "highest_filled_orbital": {"eV": 0.26, "percent_on_the_guest": 33}, "lowest_empty_orbital": {"eV": 1.56, "percent_on_the_guest": 44}}, "0": {"nearest_atoms_Å": {"Al": [2.51, 2.52, 2.52], "In": [2.76], "As": [2.79, 2.79, 2.8, 3.0, 3.01, 3.04]}, "largest_move_of_a_host_atom_Å": 0.13, "the_cell's_moment_μB": 2, "moment_on_the_guest_μB": 1.47, "highest_filled_orbital": {"eV": 0.55, "percent_on_the_guest": 36}, "lowest_empty_orbital": {"eV": 2.48, "percent_on_the_guest": 6}}, "-2": {"nearest_atoms_Å": {"Al": [2.44, 2.47, 2.47], "As": [2.53, 2.56, 2.57], "In": [2.63]}, "largest_move_of_a_host_atom_Å": 1.54, "the_cell's_moment_μB": 0, "highest_filled_orbital": {"eV": 0.95, "percent_on_the_guest": 35}, "lowest_empty_orbital": {"eV": 2.6, "percent_on_the_guest": 9}}}}, "DD-RSH-CAM": {"moments_and_shares": "Hirshfeld's and Voronoi's, in our DFT code", "by_charge": {"+2": {"nearest_atoms_Å": {"Al": [2.59, 2.63, 2.63], "As": [2.71, 2.72, 2.72, 2.9, 2.9, 2.9], "In": [2.82]}, "largest_move_of_a_host_atom_Å": 0.23, "the_cell's_moment_μB": 0, "highest_filled_orbital": {"eV": -0.57, "percent_on_the_guest": 4}, "lowest_empty_orbital": {"eV": 1.59, "percent_on_the_guest": 43}}, "+1": {"nearest_atoms_Å": {"Al": [2.55, 2.56, 2.58], "As": [2.72, 2.73, 2.84, 2.86, 2.9, 3.1], "In": [2.79]}, "largest_move_of_a_host_atom_Å": 0.2, "the_cell's_moment_μB": 1, "moment_on_the_guest_μB": 0.83, "highest_filled_orbital": {"eV": 0.05, "percent_on_the_guest": 25}, "lowest_empty_orbital": {"eV": 1.75, "percent_on_the_guest": 43}}, "0": {"nearest_atoms_Å": {"Al": [2.51, 2.52, 2.52], "In": [2.76], "As": [2.79, 2.8, 2.8, 3.0, 3.01, 3.03]}, "largest_move_of_a_host_atom_Å": 0.14, "the_cell's_moment_μB": 2, "moment_on_the_guest_μB": 1.58, "highest_filled_orbital": {"eV": 0.31, "percent_on_the_guest": 28}, "lowest_empty_orbital": {"eV": 2.58, "percent_on_the_guest": 6}}}}}, "structure": {"host": {"relaxed_in": "r²SCAN", "relaxed_by": "our DFT code", "cell": {"a": 5.781}, "sites": [["In", "1a", 0, 0, 0], ["Al", "3c", 0, 0.5, 0.5], ["As", "4e", 0.2605, 0.2605, 0.2605]], "starting_structure": "an ordered model of a disordered alloy, made by putting other elements into a structure from the Materials Project or the Crystallography Open Database and relaxing it with the learned potential PET-OMat"}, "defect_in_r²SCAN": {"supercell_vectors_Å": [[-5.781, -5.781, 5.781], [-5.781, 5.781, 5.781], [-5.781, 0.0, -11.561]], "the_16_nearest_atoms_from_the_guest_by_charge_Å": {"+2": [["Al", -1.44, -1.55, 1.46], ["Al", -1.48, 1.47, -1.57], ["Al", 1.59, 1.47, 1.47], ["As", 0.0, 2.72, 0.01], ["As", -2.73, 0.0, 0.0], ["As", 0.04, 0.01, 2.73], ["In", 1.6, -1.61, -1.63], ["As", 2.93, 0.01, 0.01], ["As", -0.04, 0.02, -2.93], ["As", -0.01, -2.93, 0.01], ["As", -2.71, 2.72, 2.71], ["Al", -1.38, 1.38, 4.27], ["Al", -4.28, 1.39, 1.4], ["Al", -1.39, 4.29, 1.38], ["In", -4.25, -1.55, -1.52], ["In", 1.52, 4.27, -1.5]], "+1": [["Al", -1.45, -1.52, 1.44], ["Al", -1.49, 1.44, -1.49], ["Al", 1.64, 1.4, 1.4], ["As", 0.06, 0.0, 2.73], ["As", 0.02, 2.73, 0.02], ["In", 1.69, -1.57, -1.54], ["As", -2.83, 0.0, 0.04], ["As", -0.02, 0.01, -2.88], ["As", 0.02, -2.93, 0.02], ["As", 3.13, 0.0, 0.0], ["Al", -1.35, 1.38, 4.26], ["Al", -1.35, 4.28, 1.4], ["As", -2.71, 2.72, 2.72], ["Al", -4.32, 1.38, 1.42], ["In", 1.54, 4.26, -1.49], ["Al", 1.51, 1.38, -4.32]], "0": [["Al", -1.41, 1.41, -1.53], ["Al", -1.4, -1.55, 1.41], ["Al", 1.54, 1.4, 1.41], ["In", 1.58, -1.61, -1.57], ["As", -2.79, -0.02, 0.0], ["As", 0.01, 2.79, 0.0], ["As", 0.02, -0.02, 2.8], ["As", 0.0, -0.02, -3.01], ["As", 3.02, -0.02, 0.0], ["As", 0.01, -3.05, 0.0], ["Al", -4.28, 1.36, 1.37], ["Al", -1.37, 1.36, 4.29], ["Al", -1.37, 4.29, 1.38], ["As", -2.72, 2.72, 2.73], ["In", -4.26, -1.55, -1.52], ["In", 1.53, 4.26, -1.52]], "-2": [["Al", 1.43, -1.39, -1.42], ["Al", 2.32, 0.63, 0.61], ["Al", -0.59, 0.63, -2.33], ["As", 0.97, 2.15, -0.94], ["As", 0.99, -0.85, 2.21], ["As", -2.21, -0.82, -1.03], ["In", -0.64, -2.49, 0.6], ["Al", -3.39, 0.58, 0.57], ["Al", -0.57, 0.57, 3.42], ["In", -0.63, 3.41, 0.65], ["As", -2.14, 1.96, 2.15], ["As", 3.76, -0.73, -0.85], ["As", 0.87, -0.75, -3.75], ["As", 1.0, -3.83, -0.97], ["As", -2.12, 2.01, -3.68], ["As", 3.68, 2.0, 2.14]]}}}, "notes": {"on all the methods": ["Charges from +4 to −2 were calculated, in a supercell of 48 atoms whose images lie 10.0 Å apart. There, at one mean-value k-point, away from Γ, VASP relaxed 172 defect structures with PBEsol, and then, with r²SCAN, the best at each charge that the defect held. A relaxation stops, often at its first step in the second functional, once it is predicted to gain under 4 meV more in the first or 8 meV in the second (16 after its first step), and that gain is counted. One that runs out of steps may have up to 50 meV left. The size correction (after Kumagai and Oba) uses a static permittivity of 11.2. Of the structures in PBEsol, 112 began from random places, at charges of +2, +1, 0, −1 and −2. An earlier best structure at each such charge was also relaxed further in PBEsol, towards a tolerance of 0.2 meV. Where PBEsol left other forms near the best there, the lowest few were relaxed in r²SCAN too. Last, six in PBEsol began from the best structure of a nearby charge. That stage, with its finds carried to nearby charges, lowered the first supercell's own state by 0.05 eV at −2. Since the first supercell's size can decide between close structures, three more of them, at a charge of −2, were relaxed in r²SCAN in a larger one too. No clearly lower state came of that.", "Only its likeliest places and some random ones were calculated, so a lower one may have been missed.", "A guest that takes a host atom's site, and leaves that atom between the others, can count as this defect too, but the search often misses such forms. The values aren't compared with those of the two as separate defects, which may cost less.", "Only the nearest neighbours are listed, so longer bonds may be left out.", "Every value leaves out spin–orbit coupling, which in r²SCAN narrows the host's gap by 0.10 eV (5%).", "The host was relaxed with its symmetry kept. On a coarser k-mesh that both codes took, VASP's gap with the supercell's PAW files differs from our DFT code's in HSE06 by +0.001 eV (+0.0%), and in DD-RSH-CAM by +0.015 eV (+0.7%).", "DD-RSH-CAM's share of exact exchange comes from the electronic permittivity in r²SCAN, and wasn't made self-consistent. Fitted to the screening in the random-phase approximation on r²SCAN's bands, its inverse range is 1.19 Å⁻¹.", "The search can still miss a lower structure. In 91 settled defects of a random sample, twelve further random starting structures at each charge that they held lowered the least energy at some Fermi level by over 0.1 eV in 11, in r²SCAN's first supercell. The median of those falls was 0.4 eV (17% of the gap), and the largest 1.9 eV. Counting unstable charges too, 27 of 424 states fell by over 0.1 eV. This record's search had one more round than was tested there, and how often that still misses a structure wasn't measured.", "At a charge of −2, the search's last stage replaced its earlier state, for a gain of under 0.5 eV. That earlier state could still be the lower in a larger supercell or a hybrid.", "To scale any error here, 0.1 eV is 4.6% of this crystal's gap in HSE06. The tests and other runs of ours that the methods' notes cite mostly used earlier builds of the programs."], "on r²SCAN": ["Aligned by the mean electrostatic potential, HSE06's valence-band top lies 0.21 eV below r²SCAN's, and its conduction-band bottom 0.07 eV above r²SCAN's, whose gap is 1.87 eV with the supercell's settings. Unless it is said below, a deep level stays put while those edges move, so its depth changes by that edge's shift.", "With r²SCAN, VASP also relaxed the states that are stable or nearly so in a larger supercell, of 96 atoms whose images lie 14.2 Å apart, and corrected them likewise. That changed their energies by +0.03 eV at +2, +0.05 eV at +1, +0.01 eV at 0, +0.08 eV at −1 and −0.19 eV at −2. The results include those changes, while the structures and the relaxation that follows a capture are the first cell's. Any other charge takes the change of the nearest one that was repeated. Counting from the valence-band top, the first cell alone gave (+2/+1) at 0.49 eV; (+1/0) at 0.93 eV; (0/−2) at 2.07 eV. A still larger cell might move (0/−2) by up to as much again, either way.", "The level (0/−2) takes more than one electron at once (negative U), and there the charge −1 lies 0.20 eV higher.", "At a charge of +2, it has 3 Al at 2.57 to 2.62 Å, 6 As at 2.72 to 2.93 Å and 1 In at 2.80 Å. At a charge of +1, with one unpaired electron and 84% of the atoms' spin on one Ru, it has 3 Al at 2.56 Å, 5 As at 2.73 to 2.93 Å and 1 In at 2.77 Å. At a charge of 0, with two unpaired electrons and 85% of the atoms' spin on one Ru, it has 3 Al at 2.52 Å, 1 In at 2.75 Å and 6 As at 2.79 to 3.05 Å. At a charge of −2, it has 3 Al at 2.45 to 2.48 Å, 3 As at 2.54 to 2.57 Å and 1 In at 2.64 Å, and one Al atom has moved 1.5 Å towards it.", "These energies put the crystal 11 meV per atom above its competing phases of other formulas, which is within the functional's error, so it is taken as level with them, which narrows the chemical potentials' range or fixes them. From its element at 0 K, whatever else that would form, it costs 0.60 eV less.", "At a charge of +1 the defect can capture an electron from the conduction-band bottom, which frees 1.26 eV. The atoms then move, by 3.1 amu^½ Å in mass-weighted distance, and give 0.20 eV to phonons, so the emission peaks at 1.05 eV. Of that relaxation, 0.04 eV is the correction for the cell's size, mostly for the ions' polarisation beyond it. The motion and its forces are only those within the cell. By the forces that set off that motion, the phonons' mean energy is 28 meV, and so the Huang–Rhys factor is 7.4. That makes the band 0.18 eV wide at half its height in the cold, and 0.25 eV at 300 K. The two states' parabolas cross 1.4 eV up, which is the classical barrier to capture without light. Any error in HSE06's gap passes into these energies. Stiff modes rule the phonons' mean energy, so the Huang–Rhys factor is a lower bound. This isn't the light of a transition within Ru's own d or f shells, which wasn't calculated. In our tests of an earlier version of this method in GaN, emission peaks were 0.15 to 0.9 eV too low, or 4 to 26% of its gap.", "Where Ru has a partly filled d or f shell, its levels are less sure, since r²SCAN misplaces such a shell. That near the conduction-band bottom, and at so high a charge, (0/−2) may not lie in the gap at all, given the error of the correction for the cell's size.", "With the Fermi level at the valence-band top, the formation energy is 3.65 eV at a charge of +4. By these runs that charge is never stable, and in a larger cell the defect may not keep it.", "The size correction reaches 1.7 eV in the first supercell, so the energy at a charge of +3 is less sure.", "The chemical potentials rest on energies at 0 K in r²SCAN, by our DFT code, of the elements, the host and any competing phases, each relaxed within its symmetry and searched for lower magnetic states in small cells. Those phases were picked from lists of known and predicted crystals by earlier calculations and learned potentials' estimates, so one may have been missed. Unmeasured cells that seem to be only the host with a little of the guest weren't counted."], "on HSE06": ["Our DFT code then relaxed the perfect cell and seven of the defect's structures in HSE06, on the same lattice. The perfect cell's atoms moved by up to 0.01 Å, which gained 0.00 eV, and the defect's structures were given the same moves beforehand. The valence-band top and the gap of 2.15 eV are HSE06's by our DFT code for the crystal's own cell, whose atoms were relaxed likewise, but on a k-mesh and with its symmetry kept. That hardly changed the gap.", "At each structure's end our DFT code searched for a lower electronic state, with the net spin free. The atoms were held in that search, so it can miss a state that is lower only once they have moved. At a charge of +4 it found a state 0.06 eV lower, with a net moment of 2.0 μB, which isn't counted, since a carrier is in a band or a wide orbital there, which gains too much by exchange with itself in so small a cell.", "With r²SCAN, VASP also relaxed the states that are stable or nearly so in a larger supercell, of 96 atoms whose images lie 14.2 Å apart, and corrected them likewise. That changed their energies by +0.03 eV at +2, +0.05 eV at +1, +0.01 eV at 0, +0.08 eV at −1 and −0.19 eV at −2. HSE06 wasn't run in that cell, and its energies at those charges are given the same changes. A still larger cell might move a level by up to as much again, either way. Any other charge takes the change of the nearest one that was repeated.", "As the Fermi level rises through the gap, the defect's charge goes from +2 to +1, then 0, then −2. (+2/+1) lies 0.41 eV above the valence-band top and 1.74 eV below the conduction-band bottom. (+1/0) lies 0.86 eV above the valence-band top and 1.29 eV below the conduction-band bottom. (0/−2) lies 2.02 eV above the valence-band top and 0.13 eV below the conduction-band bottom. It takes more than one electron at once (negative U), and there the charge −1 lies 0.20 eV higher.", "Counting from the valence-band top, the study from r²SCAN's energies, in the same gap, has (+2/+1) at 0.52 eV; (+1/0) at 0.89 eV; (0/−2) at 1.97 eV.", "At a charge of +2, it has 3 Al at 2.59 to 2.63 Å, 6 As at 2.72 to 2.90 Å and 1 In at 2.81 Å. At a charge of +1, with one unpaired electron and 73% of the atoms' spin on one Ru, it has 3 Al at 2.55 to 2.58 Å, 6 As at 2.72 to 3.11 Å and 1 In at 2.78 Å. At a charge of 0, with two unpaired electrons and 73% of the atoms' spin on one Ru, it has 3 Al at 2.52 Å, 1 In at 2.76 Å and 6 As at 2.79 to 3.04 Å. At a charge of −2, it has 3 Al at 2.44 to 2.47 Å, 3 As at 2.53 to 2.57 Å and 1 In at 2.63 Å, and one Al atom has moved 1.5 Å towards it.", "The defect's own relaxation in HSE06 gained 0.03 eV at +4, 0.02 eV at +3, 0.01 eV at +2, 0.01 eV at +1, 0.01 eV at 0, 0.01 eV at −1 and 0.02 eV at −2.", "At a charge of +1 the defect can capture an electron from the conduction-band bottom, which frees 1.29 eV. The atoms then move, by 3.1 amu^½ Å in mass-weighted distance, and give 0.22 eV to phonons, so the emission peaks at 1.08 eV. Of that relaxation, 0.04 eV is the correction for the cell's size, mostly for the ions' polarisation beyond it. The motion and its forces are only those within the cell. By the forces that set off that motion, the phonons' mean energy is 26 meV, and so the Huang–Rhys factor is 8.3. That makes the band 0.18 eV wide at half its height in the cold, and 0.26 eV at 300 K. The two states' parabolas cross 1.3 eV up, which is the classical barrier to capture without light. Any error in HSE06's gap passes into these energies. Stiff modes rule the phonons' mean energy, so the Huang–Rhys factor is a lower bound. This isn't the light of a transition within Ru's own d or f shells, which wasn't calculated. This hybrid's light, as it's calculated here, wasn't checked against measurement.", "Where Ru has a partly filled d or f shell, its levels are less sure, since its starting structures and spins come from semilocal functionals, and a hybrid too can misplace such a shell. That near the conduction-band bottom, and at so high a charge, (0/−2) may not lie in the gap at all, given the error of the correction for the cell's size."], "on DD-RSH-CAM": ["Our DFT code then relaxed the perfect cell and seven of the defect's structures in DD-RSH-CAM, on the same lattice. The perfect cell's atoms hardly moved. The valence-band top and the gap of 2.26 eV are DD-RSH-CAM's by our DFT code for the crystal's own cell, whose atoms were relaxed likewise, but on a k-mesh and with its symmetry kept. That hardly changed the gap. DD-RSH-CAM's share of exact exchange falls from 100% at short range to 11% at long range, which is the inverse of the crystal's electronic permittivity, and is half way between at 0.4 Å.", "At each structure's end our DFT code searched for a lower electronic state, with the net spin free. The atoms were held in that search, so it can miss a state that is lower only once they have moved. For the states that count it found none more than 0.03 eV lower.", "With r²SCAN, VASP also relaxed the states that are stable or nearly so in a larger supercell, of 96 atoms whose images lie 14.2 Å apart, and corrected them likewise. That changed their energies by +0.03 eV at +2, +0.05 eV at +1, +0.01 eV at 0, +0.08 eV at −1 and −0.19 eV at −2. DD-RSH-CAM wasn't run in that cell, and its energies at those charges are given the same changes. A still larger cell might move a level by up to as much again, either way. Any other charge takes the change of the nearest one that was repeated.", "As the Fermi level rises through the gap, the defect's charge goes from +2 to +1, then 0. (+2/+1) lies 0.36 eV above the valence-band top and 1.90 eV below the conduction-band bottom. (+1/0) lies 0.79 eV above the valence-band top and 1.47 eV below the conduction-band bottom. No negative state was found to be stable in the gap (though the crossing (0/−2) lies only 0.02 eV inside the conduction band).", "Counting from the valence-band top, the study from r²SCAN's energies, in HSE06's gap of 2.2 eV, has (+2/+1) at 0.52 eV; (+1/0) at 0.89 eV; (0/−2) at 1.97 eV. That puts (+2/+1) 1.63 eV, (+1/0) 1.26 eV and (0/−2) 0.18 eV below HSE06's conduction-band bottom.", "At a charge of +2, it has 3 Al at 2.59 to 2.63 Å, 6 As at 2.71 to 2.90 Å and 1 In at 2.82 Å. At a charge of +1, with one unpaired electron and 76% of the atoms' spin on one Ru, it has 3 Al at 2.55 to 2.58 Å, 6 As at 2.72 to 3.10 Å and 1 In at 2.79 Å. At a charge of 0, with two unpaired electrons and 78% of the atoms' spin on one Ru, it has 3 Al at 2.52 Å, 1 In at 2.76 Å and 6 As at 2.79 to 3.03 Å.", "At a charge of −2 it can rearrange, but the best such structure that was found misses being stable by 0.04 eV where it comes nearest: it has 3 Al at 2.44 to 2.46 Å, 3 As at 2.52 to 2.56 Å and 1 In at 2.63 Å, and one Al atom has moved 1.5 Å towards it.", "In DD-RSH-CAM some of the charge is in a band at a charge of +4, so that state is left out.", "The defect's own relaxation in DD-RSH-CAM gained 0.03 eV at +3, 0.01 eV at +2, 0.01 eV at +1, 0.01 eV at 0, 0.01 eV at −1 and 0.02 eV at −2.", "At a charge of +1 the defect can capture an electron from the conduction-band bottom, which frees 1.47 eV. The atoms then move, by 3.1 amu^½ Å in mass-weighted distance, and give 0.23 eV to phonons, so the emission peaks at 1.24 eV. Of that relaxation, 0.04 eV is the correction for the cell's size, mostly for the ions' polarisation beyond it. The motion and its forces are only those within the cell. By the forces that set off that motion, the phonons' mean energy is 27 meV, and so the Huang–Rhys factor is 8.6. That makes the band 0.18 eV wide at half its height in the cold, and 0.27 eV at 300 K. The two states' parabolas cross 1.7 eV up, which is the classical barrier to capture without light. Any error in DD-RSH-CAM's gap passes into these energies. Stiff modes rule the phonons' mean energy, so the Huang–Rhys factor is a lower bound. This isn't the light of a transition within Ru's own d or f shells, which wasn't calculated. This hybrid's light, as it's calculated here, wasn't checked against measurement.", "Where Ru has a partly filled d or f shell, its levels are less sure, since its starting structures and spins come from semilocal functionals, and a hybrid too can misplace such a shell."]}, "run_times": ["HSE06 single point, with a search for lower states, in our DFT code, 2 runs (48 to 49 atoms): 190 to 224 s each on 8 vCPUs (AMD EPYC).", "HSE06 relaxation, with a search for lower states, in our DFT code, 8 runs (48 to 49 atoms): 118 to 1,315 s each on 8 vCPUs (Intel Xeon).", "HSE06 band edges of the host in our DFT code, 2 runs (8 atoms): 23 to 24 s each on 16 vCPUs (Intel Xeon).", "HSE06 relaxation of the host's own cell in our DFT code (8 atoms): 13 s on 8 vCPUs (AMD EPYC).", "DD-RSH-CAM single point, with a search for lower states, in our DFT code, 2 runs (48 to 49 atoms): 223 to 425 s each on 8 vCPUs (AMD EPYC, Intel Xeon).", "DD-RSH-CAM relaxation, with a search for lower states, in our DFT code, 8 runs (48 to 49 atoms): 200 to 3,048 s each on 8 vCPUs (Intel Xeon).", "DD-RSH-CAM band edges of the host in our DFT code, 2 runs (8 atoms): 14 to 15 s each on 16 vCPUs (AMD EPYC).", "DD-RSH-CAM relaxation of the host's own cell in our DFT code (8 atoms): 19 s on 8 vCPUs (AMD EPYC).", "HSE06 single point of a reference in our DFT code (2 atoms): 35 s on 8 vCPUs (AMD EPYC).", "r²SCAN single point, with a search for lower states, in our DFT code, 5 runs (48 to 49 atoms): 45 to 129 s each on 8 vCPUs (AMD EPYC, Intel Xeon).", "r²SCAN single point of a reference in our DFT code (2 atoms): 6 s on 8 vCPUs (AMD EPYC).", "G₀W₀ of the host in our DFT code (8 atoms): 15 s on 16 vCPUs (AMD EPYC).", "G₀W₀ of a doped supercell in our DFT code (49 atoms): 100 s on 16 vCPUs (Intel Xeon)."]}